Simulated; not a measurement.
{"formula": "Sc2CoAl8", "space_group": "P4/mmm", "property": "electric field gradients and quadrupole couplings", "method": {"name": "r²SCAN", "program": "dft", "known_error": "In our tests on 74 crystals, 83 quadrupole couplings of various elements lay typically 10% from the measured ones, and within 25% four times in five, though small ones can be far off."}, "notes": ["The gradients are for atoms at rest. Vzz is the tensor's principal value of largest size. A coupling is the size of eQVzz/h, for the isotope's tabulated quadrupole moment Q (Stone, IAEA, INDC(NDS)-0833, 2021). A site's number counts its element's sites in the structure's order."], "caution": "Some of these results are doubtful; see the notes after them.", "structure": {"cell": {"a": 4.094, "c": 10.736}, "sites": [["Sc", "2g", 0, 0, 0.3089], ["Co", "1a", 0, 0, 0], ["Al", "2e", 0, 0.5, 0.5], ["Al", "2h", 0.5, 0.5, 0.3081], ["Al", "4i", 0, 0.5, 0.1205]], "relaxed_in": "r²SCAN", "starting_structure": "a calculated one from the Alexandria database"}, "values": {"sites": {"Sc": {"Vzz_1e21_V_per_m2": -0.18, "asymmetry": 0.0, "isotope": "45Sc", "quadrupole_coupling_size_MHz": 0.976, "highest_NQR_line_MHz": 0.209}, "Co": {"Vzz_1e21_V_per_m2": 1.03, "asymmetry": 0.0, "isotope": "59Co", "quadrupole_coupling_size_MHz": 10.5, "highest_NQR_line_MHz": 2.25}, "Al1": {"Vzz_1e21_V_per_m2": 1.86, "asymmetry": 0.34, "Vzz_axis": "at right angles to c", "isotope": "27Al", "quadrupole_coupling_size_MHz": 6.59, "highest_NQR_line_MHz": 1.94}, "Al2": {"Vzz_1e21_V_per_m2": 1.53, "asymmetry": 0.0, "Vzz_axis": "along c", "isotope": "27Al", "quadrupole_coupling_size_MHz": 5.42, "highest_NQR_line_MHz": 1.63}, "Al3": {"Vzz_1e21_V_per_m2": 3.88, "asymmetry": 0.52, "Vzz_axis": "at right angles to c", "isotope": "27Al", "quadrupole_coupling_size_MHz": 13.7, "highest_NQR_line_MHz": 3.93}}}, "ground_state": {"method": "r²SCAN", "program": "dft", "energy_above_hull_meV_per_atom": 0, "magnetic_order": "none"}, "notes_on_the_results": {"notes": ["By Löwdin's projections, Al1's p orbital along the axis of Vzz holds 0.65 electrons, and the two across it 0.79 each on average; Al2's p orbital along the axis of Vzz holds 0.69 electrons, and the two across it 0.80 each on average; Al3's p orbital along the axis of Vzz holds 0.59 electrons, and the two across it 0.81 each on average. These counts move charge from anions to cations, so they compare only between sites with like neighbours, and to about 0.03 electron. In our tests such counts followed large changes of a gradient, but not always those of about 10%.", "At Sc and Co, a coarser mesh of k-points may change the gradient by up to a quarter, or by 0.04 × 10²¹ V/m² where it is small."]}, "run_times": {"this_property": ["r²SCAN single point with electric field gradients (11 atoms, 968 k-points): 8 s on 16 vCPUs (AMD EPYC).", "r²SCAN single point with electric field gradients (11 atoms, 486 k-points): 12 s on 4 vCPUs (AMD EPYC).", "r²SCAN single point (11 atoms, 486 k-points): 14 s on 4 vCPUs (AMD EPYC).", "Together these used 3.9 vCPU-minutes."]}}